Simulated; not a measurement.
{"formula": "Rb4CePm3S8", "space_group": "R-3m", "property": "electric field gradients and quadrupole couplings", "method": {"name": "r²SCAN+rVV10", "program": "our DFT code", "known_error": "In our tests on 74 crystals, none a known magnet or with a U, 83 quadrupole couplings lay typically 10% from the measured ones, but small ones can be far off, and in four salts with nearly degenerate d orbitals Fe's Mössbauer splittings were mostly 1.6 to 3 times too large."}, "notes": ["The gradients are for atoms at rest. Vzz is the tensor's principal value of largest size. A coupling is the size of eQVzz/h, for the isotope's tabulated quadrupole moment Q (Stone, IAEA, INDC(NDS)-0833, 2021). A site's number counts its element's sites in the structure's order.", "Spin–orbit coupling is left out, which can move the gradients at and beside Ce. In our tests it moved some heavy elements' by next to nothing, and Bi's in Bi₂Se₃ by over half.", "The gradients are those of the magnetic state, whose order, uneven filling of the orbitals or slight distortion can give a site a gradient or an asymmetry that the structure's symmetry forbids. Where it makes a site's atoms differ, the largest is given. An NQR line leaves out the hyperfine field of that order, which would split it.", "Any hyperfine field from the 4f moments of Pm is left out.", "The remaining notes are on the crystal's structure and ground state.", "Pm is calculated as trivalent, with its 4f electrons held in the core, so their moment and levels are left out. Its PAW file is pslibrary's, regenerated with an added f projector that was set by agreement with VASP.", "r²SCAN leaves the 4f electron of trivalent Ce at the Fermi level, which can make an insulator a metal. A partly filled 4f shell has several states in r²SCAN, and a calculation can end in one that is up to 0.1 eV per atom above the lowest.", "Beside the open 4f shell of trivalent Ce, Eu or Yb, the gap in r²SCAN+rVV10 usually opens at the 4f levels, and was 4 to 8 times too narrow in our tests on five oxides.", "r²SCAN+rVV10 can choose the wrong magnetic order, or give one to a crystal that really has none."], "caution": "The crystal's structure or ground state is in some doubt; see the notes after the results.", "structure": {"cell": {"a": 8.361, "c": 22.866}, "sites": [["Rb", "3a", 0, 0, 0], ["Rb", "9e", 0.5, 0, 0], ["Ce", "3b", 0, 0, 0.5], ["Pm", "9d", 0.5, 0, 0.5], ["S", "6c", 0, 0, 0.2329], ["S", "18h", 0.1653, 0.8347, 0.1003]], "relaxed_in": "r²SCAN+rVV10", "starting_structure": "a calculated one from the Alexandria database"}, "values": {"sites": {"Rb1": {"Vzz_1e21_V_per_m2": -5.77, "asymmetry": 0.0, "Vzz_axis": "along c", "isotope": "87Rb", "quadrupole_coupling_size_MHz": 18.6, "highest_NQR_line_MHz": 9.32}, "Rb2": {"Vzz_1e21_V_per_m2": -5.45, "asymmetry": 0.0, "Vzz_axis": "along c", "isotope": "87Rb", "quadrupole_coupling_size_MHz": 17.6, "highest_NQR_line_MHz": 8.8}, "Ce": {"Vzz_1e21_V_per_m2": null}, "Pm": {"Vzz_1e21_V_per_m2": null}, "S1": {"Vzz_1e21_V_per_m2": -0.078, "asymmetry": 0.0, "isotope": "33S", "quadrupole_coupling_size_MHz": 0.13, "highest_NQR_line_MHz": 0.065}, "S2": {"Vzz_1e21_V_per_m2": -0.6, "asymmetry": 0.05, "isotope": "33S", "quadrupole_coupling_size_MHz": 1.0, "highest_NQR_line_MHz": 0.501}}}, "ground_state": {"method": "r²SCAN+rVV10", "program": "our DFT code", "energy_above_hull_meV_per_atom": 0, "magnetic_order_without_the_4f_moments_of_Pm": "ferromagnetic", "kind_of_order_is_decided_in_this_method": false}, "notes_on_the_results": {"notes": ["In 10²¹ V/m², Vzz comes out as +4.69 (asymmetry 0.00) at Ce. That isn't given as a value, since the f shell may be partly filled, and this calculation can't be relied on for which of its orbitals are filled.", "In 10²¹ V/m², Vzz comes out as +4.76 (asymmetry 0.01) at Pm. That isn't given as a value, since the 4f electrons are frozen as a round shell, which leaves out their own gradient.", "The remaining notes are on the crystal's structure and ground state.", "The magnetic order is undecided, since the lowest states are too close to rank with confidence. The spins lie 8.4 Å or more apart and hardly couple, so they would be paramagnetic at all but the lowest temperatures."]}, "run_times": {"this_property": ["Our DFT code, r²SCAN+rVV10 single point with electric field gradients (16 atoms, 128 k-points, spin-polarised): 29 s on 16 vCPUs (Intel Xeon)."]}}